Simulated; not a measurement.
{"series": "Exchange of hydroxide, oxide or water for C₅H₈O₂, to give Hf(IV) with 2 × acetylacetonate, at a net charge of q", "what_changes": "the net charge q, by protons", "about": "These values are gathered from the members' own records, and the series may have further members that aren't given here. A pair of members is compared in the methods that have both. The methods disagree on it if two put it in opposite orders, each by more than any stated margin, and it's otherwise too close to tell if one is within that margin. Signs are counted likewise. A percentage is null where the mean size is within the margin. Agreement between methods doesn't show that they're right.", "quantities": [{"quantity": "log₁₀ K of exchange, with 12 outer waters", "methods_and_checks": ["Single points in def2-TZVPD and SMD water, with any CCSD(T) in a local approximation (DLPNO) and near its basis limit, on B3LYP-D4's structures and vibrations of the lowest forms that a learned potential proposed, at 25 °C. Any CCSD(T) has ωB97M-V's outer waters. All methods share their arrangements, which scatter by about 6 kJ/mol a solute, so small differences between members may be chance. We found too few measured constants of this sort to check it. As a rough guide, this is the check of our binding constants. Against 553 binding constants that were measured, or follow from measured constants, ωB97M-V's values with 12 outer waters were 2.5 powers of ten off on average (50% of their mean size), with a mean error of +1.8."], "members": [{"member": "q = +2", "note": "[Hf(C₅H₇O₂)(OH)(H₂O)₄]²⁺ + C₅H₈O₂ ⇌ [Hf(C₅H₇O₂)₂(H₂O)₄]²⁺ + H₂O.", "ωB97M-V": 2.9, "PBE0-D3(BJ)": 2.8, "r²SCAN-D4": 4.9}, {"member": "q = 0", "note": "[Hf(C₅H₇O₂)(OH)₃(H₂O)] + C₅H₈O₂ ⇌ [Hf(C₅H₇O₂)₂(OH)₂(H₂O)] + H₂O.", "ωB97M-V": 6.0, "PBE0-D3(BJ)": 5.4, "r²SCAN-D4": 7.5}], "agreement": {"margin": 0.5, "all methods": {"on_each_member's_sign": {"agree": 2, "disagree": 0}, "on_each_pair's_order": {"agree": 1, "disagree": 0}}, "PBE0-D3(BJ) against ωB97M-V": {"on_each_member's_sign": {"agree": 2, "disagree": 0}, "on_each_pair's_order": {"agree": 1, "disagree": 0}, "mean_difference": -0.35, "mean_absolute_difference_as_percent_of_the_mean_size": 7.9, "mean_absolute_difference_in_changes_between_members_as_percent_of_their_mean_size": 16.1}, "r²SCAN-D4 against ωB97M-V": {"on_each_member's_sign": {"agree": 2, "disagree": 0}, "on_each_pair's_order": {"agree": 1, "disagree": 0}, "mean_difference": 1.75, "mean_absolute_difference_as_percent_of_the_mean_size": 39.3, "mean_absolute_difference_in_changes_between_members_as_percent_of_their_mean_size": 16.1}}}, {"quantity": "log₁₀ K of exchange, with no outer waters", "methods_and_checks": ["Single points in def2-TZVPD and SMD water, with any CCSD(T) in a local approximation (DLPNO) and near its basis limit, on B3LYP-D4's structures and vibrations of the lowest forms that a learned potential proposed, at 25 °C. Each species' form was chosen by ωB97M-V, allowing for outer waters, and so needn't be its lowest without them, or in another method. We found too few measured constants of this sort to check it. As a rough guide, this is the check of our binding constants. Against 553 binding constants that were measured, or follow from measured constants, ωB97M-V's values with no outer waters were 9.3 powers of ten off on average (185% of their mean size), with a mean error of +9.3."], "members": [{"member": "q = +2", "note": "[Hf(C₅H₇O₂)(OH)(H₂O)₄]²⁺ + C₅H₈O₂ ⇌ [Hf(C₅H₇O₂)₂(H₂O)₄]²⁺ + H₂O.", "ωB97M-V": 5.5, "PBE0-D3(BJ)": 6.2, "r²SCAN-D4": 7.7, "LC-ωPBE-D3(BJ)": 3.7}, {"member": "q = 0", "note": "[Hf(C₅H₇O₂)(OH)₃(H₂O)] + C₅H₈O₂ ⇌ [Hf(C₅H₇O₂)₂(OH)₂(H₂O)] + H₂O.", "ωB97M-V": 3.0, "PBE0-D3(BJ)": 3.4, "r²SCAN-D4": 5.2, "LC-ωPBE-D3(BJ)": 1.0}], "agreement": {"margin": 0.5, "all methods": {"on_each_member's_sign": {"agree": 2, "disagree": 0}, "on_each_pair's_order": {"agree": 1, "disagree": 0}}, "PBE0-D3(BJ) against ωB97M-V": {"on_each_member's_sign": {"agree": 2, "disagree": 0}, "on_each_pair's_order": {"agree": 1, "disagree": 0}, "mean_difference": 0.55, "mean_absolute_difference_as_percent_of_the_mean_size": 12.9, "mean_absolute_difference_in_changes_between_members_as_percent_of_their_mean_size": 12.0}, "r²SCAN-D4 against ωB97M-V": {"on_each_member's_sign": {"agree": 2, "disagree": 0}, "on_each_pair's_order": {"agree": 1, "disagree": 0}, "mean_difference": 2.2, "mean_absolute_difference_as_percent_of_the_mean_size": 51.8, "mean_absolute_difference_in_changes_between_members_as_percent_of_their_mean_size": 0.0}, "LC-ωPBE-D3(BJ) against ωB97M-V": {"on_each_member's_sign": {"agree": 2, "disagree": 0}, "on_each_pair's_order": {"agree": 1, "disagree": 0}, "mean_difference": -1.9, "mean_absolute_difference_as_percent_of_the_mean_size": 44.7, "mean_absolute_difference_in_changes_between_members_as_percent_of_their_mean_size": 8.0}}}, {"quantity": "the product's shortest bond from the centre to that ligand, in Å", "methods_and_checks": ["B3LYP-D4 in C-PCM water, with no outer waters. Each species' form was chosen by ωB97M-V, allowing for outer waters, and so needn't be its lowest without them, or in another method."], "members": [{"member": "q = +2", "note": "In [Hf(C₅H₇O₂)₂(H₂O)₄]²⁺.", "B3LYP-D4": 2.127}, {"member": "q = 0", "note": "In [Hf(C₅H₇O₂)₂(OH)₂(H₂O)].", "B3LYP-D4": 2.153}]}]}